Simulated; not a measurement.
{"formula": "BiScS2", "space_group": "P3m1", "property": "one free layer's structure and bands, and the energy to peel it off the crystal", "method": {"name": "r²SCAN+rVV10", "program": "dft", "known_error": "In our tests its exfoliation energies lay within the wide scatter of measurements for three crystals and 35% under the one measurement for a fourth, and of gapless layers only graphene has been compared, whose work function it put 0.3 eV too low."}, "notes": ["The layer is polar, so its work functions are for its lower face and then its upper one, by the heights in its structure.", "The layer's values leave out spin–orbit coupling.", "The layer was relaxed with about 14 Å of vacuum between its images, keeping its symmetry, and wasn't tested for distortions or unstable vibrations. Its cell is converged to about 0.3% by its stress, with any steps made between relaxations in fixed cells.", "The space group and the ground state are the bulk crystal's, as are the sizes of the errors in the later notes, though their warnings about the method hold for the layer too."], "caution": "Some of these results are doubtful; see the notes after them.", "values": {"exfoliation_energy_meV_per_Å2": 61.7, "exfoliation_energy_meV_per_atom": 177, "exfoliation_energy_without_relaxing_the_layer_meV_per_Å2": 75.1, "exfoliation_energy_from_a_better_stacking_meV_per_Å2": 68.1, "layer_band_gap_eV": 0.0, "layer_states_at_fermi_level_per_eV_per_atom": 0.14, "layer_work_function_eV": [3.02, 6.63], "layer_step_in_vacuum_level_eV": 3.61, "layer_magnetic_order": "none", "layer_thickness_between_outermost_nuclei_Å": 5.33, "layer_strain_when_freed_percent": 1.1, "layer_spacing_in_the_crystal_Å": 8.24, "shortest_contact_between_layers_Å": 3.46}, "structure": {"free_layer": {"layer_group_in_its_standard_setting": "p3m1", "cell": {"a": 3.683, "b": 3.683, "gamma": 120.0}, "columns": ["element", "x", "y", "height_Å"], "atoms": [["Bi", 0.0, 0.0, -2.666], ["Sc", 0.6667, 0.3333, 1.421], ["S", 0.0, 0.0, -0.183], ["S", 0.3333, 0.6667, 2.666]], "relaxed_in": "r²SCAN+rVV10"}, "bulk_crystal": {"cell": {"a": 3.643, "c": 8.24}, "sites": [["Bi", "1a", 0, 0, 0], ["Sc", "1b", "1/3", "2/3", 0.4976], ["S", "1a", 0, 0, 0.3158], ["S", "1c", "2/3", "1/3", 0.6668]], "relaxed_in": "r²SCAN+rVV10", "starting_structure": "a calculated one from the Alexandria database"}}, "ground_state": {"method": "r²SCAN+rVV10", "program": "dft", "energy_above_hull_meV_per_atom": 77, "magnetic_order": "none"}, "notes_on_the_results": {"notes": ["By an estimate from runs of rigid layers, the crystal would gain 6.5 meV/Å² by sliding its layers to another stacking.", "The shortest contact between the crystal's layers is Bi–S, which may be partly a chemical bond, unlike those in the van der Waals crystals of our tests."]}, "run_times": {"this_property": ["r²SCAN+rVV10 single point, 7 runs (4 atoms): from 7 s (225 k-points, cell with vacuum) to 25 s (1,800 k-points) on 4 vCPUs (AMD EPYC), summing to 1.9 min.", "r²SCAN+rVV10 single point, 9 runs (4 atoms, 1,800 k-points): 14 to 23 s each on 16 vCPUs (AMD EPYC), summing to 2.9 min.", "r²SCAN+rVV10 relaxation in a fixed cell, 3 runs (4 atoms, 225 k-points, cell with vacuum): from 10 s (5 steps) to 18 s (6 steps) on 4 vCPUs (AMD EPYC), summing to 41 s.", "r²SCAN+rVV10 single point with band energies (4 atoms, 225 k-points, bands at 115 k-points, cell with vacuum): 12 s on 4 vCPUs (AMD EPYC).", "Together these used 58 vCPU-minutes."]}}